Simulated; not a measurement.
{"defect": "a vacancy of N", "place": "1.2 Å into the amorphous Si₃N₄ from interface 1, Si(111) under Si₃N₄", "stack": "Si₃N₄ on Si(111)", "series": ["the N vacancy in a stack of Si₃N₄ on Si(111), by its depth at interface 1, Si(111) under Si₃N₄"], "model": "The clean cell has 280 atoms and is 11.5 × 13.3 Å in the plane. It repeats 15 Å of Si and 12 Å of amorphous Si₃N₄, with no vacuum. In the plane the Si has r²SCAN's lattice constant (a = 5.444 Å). The film is one small network of about 2.8 g/cm³, which stands in for the glass. 15% of its atoms are H, which its band edges and permittivity leave out. The channel's atoms with one, two and three bonds to N number 11, 0 and 0 at interface 1, and 11, 0 and 0 at interface 2. The cell has one twofold N atom and one fourfold N atom. The cell is one of 48 networks that were annealed by switching bonds under a model of springs, with 25 H atoms on chosen sorts of site. The learned potential PET-MAD relaxed the lowest, and r²SCAN chose among eight for a low energy, a clean gap, a small field in the channel and a usual density. The cell was aged until 47 anneals and pushes with PET-MAD proposed nothing that r²SCAN put 0.01 eV lower. r²SCAN then relaxed its atoms and its period. A real interface has many local structures, and this is only one.", "method": "Plane-wave PAW DFT in our DFT code, with waves that fade out about a cutoff of 510 eV and end at 561, the one k-point (¼, ¼, ¼) and 0.01 eV of Gaussian smearing. The meta-GGA r²SCAN and the screened hybrid HSE06 each relaxed all the atoms, at a fixed lattice. The learned potential PET-MAD, which knows no charge, relaxed 72 starts near this site and proposed 33 forms. Rough neutral single points, and then the relaxed states' orbitals, suggested which charges could be stable with the Fermi level between about -1.5 and 2.7 eV on HSE06's scale below. No charge past ±4 was tried, nor past ±2 in a cell that differs from the clean one only by an O atom or an added H. r²SCAN relaxed the likeliest forms, and some that were built by rule, with the charge +3, +1, 0 or −1. In each charge that it held, it also relaxed any new form among the lowest two that another learned potential found from those forms and 32 or more distortions. That search had two rounds, whose starts and forms are counted together, repeats included. The second had more and other distortions, and handed up to twice as many forms to r²SCAN. HSE06 relaxed the lowest of them and further starts, with the charge +1, 0 or −1. Each charge's lowest state was then solved again, in every functional, with a free spin and a search for lower electronic states. A charge counts only if it stays at the defect. Its periodic images are removed by this study's own solution of Komsa and Pasquarello's model, with a Gaussian charge and a fitted dipole between layers of calculated permittivity, lined up at the far atoms. As a check, HSE06 relaxed each state again in a cell of twice the area, without that search. A layer's band edges are calculated apart, in the same functional on a k-mesh, and lined up by the potential at its inner atoms. They are the bulk material's, and lack a thin layer's confinement, though a monolayer's are those of the lone sheet. A crystal's have r²SCAN's shift from spin–orbit coupling, which nothing else has, and a glass's lie in the tails of its bands. No energy has vibrations or temperature.", "known_errors": "Against 10 measured levels of dangling bonds at Si and SiC under SiO₂, HSE06 was 0.58 eV off on average (28% of the gap). That failed our check, as it did no better between like cases than predicting no change. On Si its +1/0 levels were on average 0.31 eV too low (28%), and its 0/−1 levels 0.13 eV too high (12%). On SiC those of a C adatom over a second-layer C, which may not be the measured centre, were 2.01 eV too high (62%). Against 46 measured levels of main-group defects in bulk crystals, placed in the middle of such stacks' channels, HSE06 gave a value for 43, and was 0.13 eV off on average (7% of the gap). That missed our marks, but beat predicting no change between like cases. Against 24 measured levels of transition metals placed likewise, HSE06 was 0.18 eV off on average (13% of the gap). That passed our check. Against 9 measured levels in insulators, which are less surely assigned, HSE06 gave a value for 7, and was 0.54 eV off on average (8% of the insulator's calculated gap), mostly too low. That missed our marks, but beat predicting no change between like cases. Against 36 measured valence offsets at insulators, HSE06 was 0.73 eV off on average (36% of their size), mostly too low. That missed our marks, but beat predicting no change between like cases. HSE06's isotropic hyperfine couplings were a median of 22% from 9 measured ones. That missed our marks, but beat predicting no change between like cases. This stack's HSE06 barrier for holes from Si into amorphous Si₃N₄, as a mean over its interfaces, is 0.50 eV (26%) under the median of 5 laboratories' measurements. This stack's HSE06 barrier for electrons from the valence edge of Si into amorphous Si₃N₄, as a mean over its interfaces, is 0.13 eV (4%) under one laboratory's measurement. At the nitride's K centre (a dangling bond on Si with three N behind it), HSE06 had the neutral's spin on that Si, as measured, at 6 of 6 sites, and the measured negative U at 2 of 6 sites (with no value at 1). The mean of its two levels was 1.22 eV too low (27% of the gap). This is no independent check. A 4×4 k-mesh moved r²SCAN's formation energies of seven defects by up to 0.03 eV (about 1%) in a stack on Si that is 12 Å wide, and a Si vacancy's by 0.18 eV (about 5%) in one of 11 Å. The search for forms had one round unless the method says two, and it can miss a lower one, above all in a glass. After one round, a harder search put some charge over 0.1 eV lower in r²SCAN in 18 of 70 random defects, by 0.55 eV on average (19% of those formation energies) and up to 1.3. After two, a third round did so in 8 of 50 others, by 0.47 eV on average (23% of those formation energies) and up to 1.0. A state with fewer than two unpaired electrons had our DFT code's light search for lower electronic states, and its standard one lowered none of 180 such states. In 139 defects, VASP's r²SCAN levels on the same structures differed by 0.02 eV on average (0.8% of the first layer's HSE06 gap).", "notes": ["In HSE06's charge +1 one of the stack's own H atoms has left its bond (N163–H164), which makes another defect. Its energy and levels include that reaction.", "The defect may have further levels in its own layer's wider gap, since a charge whose orbital lies in the bands of Si can't be kept on it here.", "At a level outside the gap of Si, one of the two charges would in time give its carrier to those bands. It stays at the defect here, since this thin cell's gap is wider or its own atoms hold it."], "conventions": "Edges, levels and orbitals count from each functional's own valence edge of Si, where that layer comes nearest to the defect. A formation energy has the Fermi level there, and exchanges atoms with N₂ molecules. Atoms keep their numbers in the clean stack. The near atoms' places count from the defect's centre, with z across the layers. Each is at its periodic image nearest that, so a bond may cross the cell's edge. An IAO charge is an atom's charge in our DFT code's intrinsic atomic orbitals. A distortion includes any shift of whole layers against each other, which so small a cell can exaggerate.", "the_site_in_the_clean_stack_in_HSE06": {"atoms": [{"atom": "N227", "bonds_angstrom": ["Si 1.744", "Si 1.759", "Si 1.795"], "bond_angles_degrees": [109.0, 118.6, 126.0], "iao_charge": -1.07}], "distances_between_its_neighbours_angstrom": [2.88, 3.06, 3.12]}, "band_edges_eV": {"HSE06": {"Si": {"valence": 0.0, "conduction": 1.13}, "amorphous Si₃N₄": {"valence": -1.49, "conduction": 2.96}}, "HISS": {"Si": {"valence": 0.0, "conduction": 1.41}, "amorphous Si₃N₄": {"valence": -1.77, "conduction": 3.5}}, "TASK": {"Si": {"valence": 0.0, "conduction": 1.0}, "amorphous Si₃N₄": {"valence": -1.38, "conduction": 3.13}}, "r²SCAN": {"Si": {"valence": 0.0, "conduction": 0.76}, "amorphous Si₃N₄": {"valence": -1.15, "conduction": 2.4}}, "G₀W₀ from HSE06, in the bulk crystal, on HSE06's scale, with no like correction to the defect's levels": {"known_error": "G₀W₀'s edges aren't shown to be better than the hybrids'. It has no vertex terms or vibrations, its gap of Si is 1.41 eV, or 26% over the 1.12 measured at room temperature, and a start from r²SCAN made seven crystals' gaps 6 to 15% narrower.", "Si": {"valence": -0.55, "conduction": 0.86}}}, "lowest held charges as the Fermi level rises through the gap of Si": {"HSE06": ["+1", "−1"], "HISS": ["+1", "−1"], "TASK": ["+1", "−1"], "r²SCAN": ["+1", "−1"]}, "charge_transition_levels": [{"charges": "+1/0", "eV": {"HSE06": 1.73, "HISS": 2.0, "TASK": 1.41, "r²SCAN": 1.29}, "against Si": {"over the conduction edge": ["HSE06", "HISS", "TASK", "r²SCAN"]}, "in_HSE06": {"both_charges_can_be_the_lowest": false, "mass_weighted_distortion_angstrom_root_u": 9.4, "note": "The two charges differ in their bonds, so the distortion and any relaxation energy include that rebonding, which may have a barrier.", "from the edges of Si, eV": {"over_valence": 1.73, "under_conduction": -0.6}, "from the edges of amorphous Si₃N₄, eV": {"over_valence": 3.22, "under_conduction": 1.23}, "eV in a cell of twice the area": 1.72}}, {"charges": "+1/−1", "eV": {"HSE06": 0.89, "HISS": 1.13, "TASK": 0.59, "r²SCAN": 0.61}, "against Si": {"in the gap": ["HSE06", "HISS", "TASK", "r²SCAN"]}, "in_HSE06": {"both_charges_can_be_the_lowest": true, "mass_weighted_distortion_angstrom_root_u": 11.2, "note": "The two charges differ in their bonds, so the distortion and any relaxation energy include that rebonding, which may have a barrier.", "from the edges of Si, eV": {"over_valence": 0.89, "under_conduction": 0.23}, "from the edges of amorphous Si₃N₄, eV": {"over_valence": 2.38, "under_conduction": 2.07}, "eV in a cell of twice the area": 0.92}}, {"charges": "0/−1", "eV": {"HSE06": 0.05, "HISS": 0.26, "TASK": -0.22, "r²SCAN": -0.08}, "against Si": {"in the gap": ["HSE06", "HISS"], "under the valence edge": ["TASK", "r²SCAN"]}, "in_HSE06": {"both_charges_can_be_the_lowest": false, "mass_weighted_distortion_angstrom_root_u": 13.8, "note": "The two charges differ in their bonds, so the distortion and any relaxation energy include that rebonding, which may have a barrier.", "from the edges of Si, eV": {"over_valence": 0.05, "under_conduction": 1.07}, "from the edges of amorphous Si₃N₄, eV": {"over_valence": 1.54, "under_conduction": 2.9}, "eV in a cell of twice the area": 0.12}}], "U = E(q+1) + E(q−1) − 2E(q), in eV, by q": {"0": {"HSE06": -1.68, "HISS": -1.75, "TASK": -1.63, "r²SCAN": -1.36}}, "charge_states": [{"charge": "+1", "formation_energy_eV": {"HSE06": 2.44, "HISS": 2.55, "r²SCAN": 2.85}, "in_HSE06": {"net_spin_moment_mu_B": 0, "atoms": [{"atom": "Si169", "bonds_angstrom": {"N163": 1.588, "N271": 1.672, "N167": 1.683}, "bond_angles_degrees": [117.3, 119.5, 122.7], "iao_charge": 1.4, "iao_charge_in_the_clean_stack": 1.48}, {"atom": "Si119", "bonds_angstrom": {"Si100": 2.442, "Si98": 2.443, "Si105": 2.448}, "bond_angles_degrees": [98.1, 106.6, 106.9], "iao_charge": -0.09, "iao_charge_in_the_clean_stack": 0.47}, {"atom": "Si175", "bonds_angstrom": {"N149": 1.702, "N241": 1.74, "N264": 1.77}, "bond_angles_degrees": [92.6, 110.4, 117.0], "iao_charge": 1.22, "iao_charge_in_the_clean_stack": 1.45}, {"atom": "N163", "bonds_angstrom": {"Si169": 1.588, "Si123": 1.633}, "bond_angles_degrees": [130.1], "iao_charge": -1.13, "iao_charge_in_the_clean_stack": -1.05}, {"atom": "H164", "bonds_angstrom": {"N241": 1.018}, "iao_charge": 0.31, "iao_charge_in_the_clean_stack": 0.31}], "distances_across_the_defect_angstrom": {"Si119–Si175": 2.65, "Si169–Si175": 3.33, "Si169–Si119": 3.59}, "new_bonds_angstrom": {"H164–N241": 1.02}, "broken_bonds_angstrom": {"N163–H164": 3.61}, "largest_move_of_a_host_atom_angstrom": {"within 5 Å": 4.32, "beyond": 0.19}, "included_correction_for_periodic_images_eV": 0.11, "near_atoms_angstrom": {"Si119": [-0.6, -0.29, -1.48], "Si175": [-1.0, -0.89, 1.07], "Si169": [2.09, 0.3, 0.81], "N163": [1.23, 1.06, 1.91], "N167": [2.04, -1.38, 0.73], "N264": [-0.01, -1.16, 2.52], "N149": [-1.08, -2.55, 0.73], "N241": [-2.49, -0.09, 1.49], "H150": [-1.14, -2.71, -0.27], "Si105": [1.2, 0.9, -2.64], "H164": [-2.33, 0.53, 2.28], "H168": [2.74, -1.88, 0.2], "Si210": [1.47, -2.05, 2.22], "N271": [3.22, 1.08, -0.15], "Si98": [-0.64, -2.56, -2.39], "Si100": [-2.49, 0.9, -2.48], "Si123": [1.17, 2.65, 2.29], "H124": [0.14, 3.36, 1.53], "Si114": [3.27, 0.19, -1.83]}}, "change of HSE06's formation energy in a cell of twice the area, eV": 0.02, "higher_forms_without_the_electronic_search": {"r²SCAN": [{"eV_higher": 0.63, "net_spin_moment_mu_B": 0, "new_bonds_angstrom": {"Si119–Si169": 2.56}}, {"eV_higher": 0.8, "net_spin_moment_mu_B": 0}, {"eV_higher": 1.05, "net_spin_moment_mu_B": 0, "new_bonds_angstrom": {"Si119–H150": 1.52}, "broken_bonds_angstrom": {"N149–H150": 2.96}}]}}, {"charge": "0", "formation_energy_eV": {"HSE06": 4.17, "HISS": 4.55, "r²SCAN": 4.14}, "in_HSE06": {"net_spin_moment_mu_B": 1, "atoms": [{"atom": "Si169", "bonds_angstrom": {"N271": 1.716, "N163": 1.722, "N167": 1.754}, "bond_angles_degrees": [110.3, 110.3, 110.7], "iao_charge": 1.08, "iao_charge_in_the_clean_stack": 1.48}, {"atom": "Si119", "bonds_angstrom": {"Si105": 2.425, "Si98": 2.435, "Si100": 2.443}, "bond_angles_degrees": [97.5, 105.5, 105.9], "iao_charge": -0.09, "iao_charge_in_the_clean_stack": 0.47}, {"atom": "Si175", "bonds_angstrom": {"N241": 1.635, "N149": 1.75, "N264": 1.799}, "bond_angles_degrees": [91.3, 114.1, 121.0], "iao_charge": 1.22, "iao_charge_in_the_clean_stack": 1.45}], "distances_across_the_defect_angstrom": {"Si119–Si175": 2.65, "Si169–Si175": 4.21, "Si169–Si119": 4.59}, "largest_move_of_a_host_atom_angstrom": {"within 5 Å": 1.58, "beyond": 0.2}, "hirshfeld_spins": {"Si169": 0.49, "N271": 0.09, "N167": 0.08}, "hyperfine_couplings_MHz": [{"atom": "Si169", "isotope": "Si-29", "isotropic": -678.7, "principal_values": [-785.0, -626.2, -625.0]}, {"atom": "N271", "isotope": "N-14", "isotropic": 28.0, "principal_values": [23.2, 23.7, 37.1]}, {"atom": "H166", "isotope": "H-1", "isotropic": -15.7, "principal_values": [-32.0, -31.4, 16.3]}, {"atom": "N163", "isotope": "N-14", "isotropic": 24.9, "principal_values": [21.5, 21.8, 31.5]}], "localised_orbitals": [{"eV": -0.15, "spin": "up", "filling": 1.0, "share_on_the_near_atoms": 0.52, "largest_shares": {"Si169": 0.21, "N271": 0.08, "H166": 0.08, "N167": 0.06}}], "included_correction_for_periodic_images_eV": 0.0, "near_atoms_angstrom": {"Si119": [-0.63, -0.25, -1.44], "Si175": [-1.02, -0.9, 1.09], "N264": [0.11, -1.04, 2.48], "N167": [2.31, -1.37, 0.82], "N241": [-2.46, -0.2, 1.47], "N149": [-0.91, -2.62, 0.78], "H124": [0.3, 2.48, 1.48], "H150": [-0.95, -2.78, -0.22], "Si105": [1.12, 0.95, -2.61], "Si169": [3.05, 0.15, 1.27], "N271": [3.15, 1.19, -0.09], "Si210": [1.55, -2.04, 2.22], "N163": [2.16, 0.91, 2.54], "Si98": [-0.66, -2.49, -2.38], "Si114": [3.15, 0.28, -1.71], "H168": [2.97, -2.01, 0.38], "Si100": [-2.53, 0.91, -2.46]}}, "change of HSE06's formation energy in a cell of twice the area, eV": 0.01, "higher_forms_without_the_electronic_search": {"HSE06": [{"eV_higher": 0.04, "net_spin_moment_mu_B": 1, "new_bonds_angstrom": {"Si119–Si169": 2.57}}], "r²SCAN": [{"eV_higher": 0.15, "net_spin_moment_mu_B": 1, "new_bonds_angstrom": {"Si119–Si169": 2.59}}, {"eV_higher": 0.28, "net_spin_moment_mu_B": 1}]}}, {"charge": "−1", "formation_energy_eV": {"HSE06": 4.22, "HISS": 4.81, "r²SCAN": 4.06}, "in_HSE06": {"net_spin_moment_mu_B": 0, "atoms": [{"atom": "Si169", "bonds_angstrom": {"N271": 1.682, "N167": 1.736, "N163": 1.767, "Si114": 2.35}, "bond_angles_degrees": [96.8, 97.5, 102.0, 103.9, 128.7, 132.0], "iao_charge": 1.22, "iao_charge_in_the_clean_stack": 1.48}, {"atom": "Si119", "bonds_angstrom": {"Si98": 2.424, "Si105": 2.429, "Si100": 2.433, "Si175": 2.634}, "bond_angles_degrees": [99.2, 99.2, 103.6, 106.9, 112.5, 133.1], "iao_charge": -0.09, "iao_charge_in_the_clean_stack": 0.47}, {"atom": "Si175", "bonds_angstrom": {"N241": 1.627, "N149": 1.742, "N264": 1.823, "Si119": 2.634}, "bond_angles_degrees": [92.7, 93.6, 105.5, 113.7, 120.9, 129.3], "iao_charge": 1.21, "iao_charge_in_the_clean_stack": 1.45}, {"atom": "Si114", "bonds_angstrom": {"Si105": 2.303, "Si169": 2.35, "Si99": 2.357, "Si97": 2.364}, "bond_angles_degrees": [92.7, 106.3, 111.2, 112.0, 115.6, 117.8], "iao_charge": -0.12, "iao_charge_in_the_clean_stack": 0.42}, {"atom": "N271", "bonds_angstrom": {"Si200": 1.629, "Si169": 1.682}, "bond_angles_degrees": [113.5], "iao_charge": -1.17, "iao_charge_in_the_clean_stack": -1.05}, {"atom": "Si123", "bonds_angstrom": {"H124": 1.453, "N163": 1.696, "N260": 1.786, "N127": 1.819}, "bond_angles_degrees": [86.4, 96.6, 105.7, 114.0, 115.0, 127.4], "iao_charge": 1.27, "iao_charge_in_the_clean_stack": 1.27}, {"atom": "N133", "bonds_angstrom": {"H134": 1.01, "Si204": 1.747, "Si207": 1.767}, "bond_angles_degrees": [84.2, 119.4, 121.3], "iao_charge": -1.01, "iao_charge_in_the_clean_stack": -0.91}], "distances_across_the_defect_angstrom": {"Si119–Si175": 2.63, "Si169–Si119": 3.82, "Si169–Si175": 3.99}, "new_bonds_angstrom": {"Si114–Si169": 2.35, "Si119–Si175": 2.63, "Si123–N127": 1.82}, "broken_bonds_angstrom": {"Si114–N271": 3.05, "Si123–N133": 2.82}, "largest_move_of_a_host_atom_angstrom": {"within 5 Å": 1.68, "beyond": 0.33}, "included_correction_for_periodic_images_eV": 0.06, "near_atoms_angstrom": {"Si119": [-0.68, -0.34, -1.48], "Si175": [-1.06, -0.93, 1.06], "N163": [1.34, 1.1, 1.0], "N264": [0.13, -0.96, 2.44], "Si169": [2.68, 0.2, 0.27], "N167": [2.33, -1.43, 0.76], "N241": [-2.49, -0.27, 1.45], "N149": [-0.92, -2.65, 0.8], "H150": [-0.93, -2.83, -0.21], "Si105": [1.12, 0.78, -2.66], "Si123": [1.31, 2.77, 1.31], "Si210": [1.59, -1.97, 2.19], "Si98": [-0.68, -2.58, -2.4], "H168": [2.91, -2.11, 0.29], "H124": [-0.01, 3.35, 1.43], "Si100": [-2.57, 0.83, -2.46], "Si114": [3.08, -0.25, -2.0], "N127": [1.94, 3.29, -0.32], "N271": [4.02, 1.19, 0.52], "Si200": [3.65, 2.78, 0.53], "Si97": [3.13, -2.51, -2.69], "N260": [2.84, 3.41, 1.98], "N133": [0.28, 2.92, 3.93], "Si204": [-1.25, 2.24, 4.42], "H134": [1.06, 2.91, 4.59], "Si207": [-0.66, 4.38, 3.64], "Si99": [5.06, 0.89, -2.56]}}, "change of HSE06's formation energy in a cell of twice the area, eV": 0.08, "higher_forms_without_the_electronic_search": {"HSE06": [{"eV_higher": 0.21, "net_spin_moment_mu_B": 0, "new_bonds_angstrom": {"Si114–Si169": 2.42, "Si119–H150": 1.51, "N149–Si206": 2.07}, "broken_bonds_angstrom": {"Si114–N271": 3.0, "N149–H150": 3.08}}], "r²SCAN": [{"eV_higher": 0.15, "net_spin_moment_mu_B": 0, "new_bonds_angstrom": {"Si114–Si169": 2.42, "Si119–H150": 1.52, "N149–Si206": 2.09}, "broken_bonds_angstrom": {"Si114–N271": 3.01, "N149–H150": 3.04}}, {"eV_higher": 1.27, "net_spin_moment_mu_B": 0, "new_bonds_angstrom": {"Si169–Si175": 2.54}}, {"eV_higher": 1.32, "net_spin_moment_mu_B": 0, "new_bonds_angstrom": {"Si119–Si169": 2.53}}, {"eV_higher": 1.36, "net_spin_moment_mu_B": 0, "new_bonds_angstrom": {"Si119–Si175": 2.64}}]}}], "to_add_to_HSE06's_formation_energies_eV": {"with N from amorphous Si₃N₄ that is in equilibrium with the element Si": -1.57}, "charges_tried_and_not_held": {"r²SCAN": {"+3": "a hole lay in the stack's own filled states, wholly or in part"}}, "agreement_of_the_functionals": {"formation_energies_of_one_sign": "3 of 3"}, "run_times": ["r²SCAN relaxation in our DFT code, 29 runs (279 to 280 atoms): 68 to 1,110 s each on 16 vCPUs (AMD EPYC, AMD EPYC 9755, Intel Xeon, Intel Xeon 6975P-C).", "search of the defect's forms with the learned potential PET-MAD, 2 runs (279 atoms): 538 to 717 s each on 16 vCPUs (AMD EPYC).", "r²SCAN single point with a search for lower states in our DFT code, 6 runs (279 to 280 atoms): 126 to 261 s each on 16 vCPUs (AMD EPYC, Intel Xeon).", "r²SCAN rough single points on the proposed forms in our DFT code, 9 runs (279 atoms): 63 to 389 s each on 16 vCPUs (AMD EPYC, AMD EPYC 9755, Intel Xeon).", "relaxations with a learned potential, and not DFT, 6 runs (279 atoms): 9 to 18 s each on one shared H100.", "HSE06 relaxation in our DFT code, 7 runs (279 to 280 atoms): 313 to 1,680 s each on 16 vCPUs (AMD EPYC, AMD EPYC 9755, Intel Xeon 6975P-C).", "HSE06 single point with a search for lower states in our DFT code (280 atoms): 31 s on one H200.", "HSE06 single point with a search for lower states in our DFT code, 4 runs (279 atoms): 582 to 1,742 s each on 32 vCPUs (AMD EPYC, Intel Xeon).", "HISS single point with a search for lower states in our DFT code, 3 runs (279 atoms): 713 to 1,154 s each on 32 vCPUs (AMD EPYC, Intel Xeon).", "HISS single point with a search for lower states in our DFT code (280 atoms): 64 s on one H200.", "TASK single point with a search for lower states in our DFT code, 4 runs (279 to 280 atoms): 109 to 288 s each on 16 vCPUs (AMD EPYC, Intel Xeon).", "HSE06 relaxation in our DFT code (560 atoms): 37 s on one H200.", "HSE06 relaxation in our DFT code, 3 runs (559 atoms): 39 to 66 s each on one H100."]}